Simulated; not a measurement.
{"formula": "K2ThSeS2", "space_group": "C2/m", "property": "point defect", "of": {"defect": "interstitial H"}, "method": {"name": "r²SCAN+rVV10 supercell at one k-point, searched from several starting structures in PBEsol, corrected for its size, and set against HSE06's band edges", "program": "VASP 6.6.1, with our DFT code for the band edges and the permittivity, and pydefect 0.10.1 for the correction", "known_error": "Hydrogen's levels were 0.07 eV from measured ones on average in eight semiconductors, though in wide gaps it came out deep where a shallow state is also seen; formation energies were 0.5 eV off for Schottky and Frenkel pairs, nearly all in halides, and a like calculation of neutral oxygen vacancies was 0.8 eV off."}, "notes": ["Charges from +1 to −1 were calculated, in a supercell of 48 atoms whose images lie 11.7 Å apart. There, at one mean-value k-point, away from Γ, VASP relaxed eleven defect structures with PBEsol, and then, with r²SCAN+rVV10, the best at each charge that the defect held. A relaxation stops, often at its first step in the second functional, once it is predicted to gain under 4 meV more in the first or 8 meV in the second, and that gain is counted. One that runs out of steps may have up to 50 meV left. The size correction (after Kumagai and Oba) uses a static permittivity of 7.9 to 12.6 by axis.", "Only its likeliest places were calculated, so a lower one may have been missed. Only the nearest neighbours are listed, so longer bonds may be left out. HSE06 often makes so wide a gap too narrow, by a few tenths of an eV or, in the widest, by over 2 eV, so levels may lie further from one edge or both than is given, and one just inside the true gap may be missed. The edges' error also passes into the formation energies of charged states, and of those with a shallow or localised carrier.", "The remaining notes are on the crystal's structure and ground state.", "The gap in r²SCAN+rVV10 is typically 20 to 30% too narrow, by our tests."], "caution": "Some of these results are doubtful; see the notes after them.", "values": {"host_band_gap_eV": 3.66, "stable_charges": [1, -1], "transition_levels": [{"charges": "+1/-1", "above_valence_band_eV": 2.09, "below_conduction_band_eV": 1.57}], "formation_energy_with_fermi_level_at_valence_band_top_eV": {"+1": -0.23, "0": 2.48, "-1": 3.95}, "formation_energy_with_fermi_level_in_mid_gap_eV": 1.6, "growth_for_these_energies": {"favours_the_defect": "most", "chemical_potentials_from_elements_at_0_K_eV": {"H": -0.71}, "in_equilibrium_with": ["H₂ gas at 1000 K and 1 bar"]}}, "structure": {"cell": {"a": 7.461, "b": 12.997, "c": 7.827, "beta": 109.2}, "sites": [["K", "2a", 0, 0, 0], ["K", "2d", 0, 0.5, 0.5], ["K", "4g", 0, 0.3378, 0], ["Th", "4h", 0, 0.1721, 0.5], ["Se", "4i", 0.2124, 0, 0.7196], ["S", "8j", 0.2424, 0.1845, 0.291]], "relaxed_in": "r²SCAN+rVV10", "starting_structure": "a calculated one, made by putting other elements into a structure from the Materials Project or the Crystallography Open Database and relaxing it with the learned potential PET-OMat"}, "ground_state": {"method": "r²SCAN+rVV10", "program": "our DFT code", "energy_above_hull_meV_per_atom": 6, "magnetic_order": "none"}, "notes_on_the_results": {"notes": ["Aligned by the mean electrostatic potential, HSE06's valence-band top lies 0.32 eV below r²SCAN+rVV10's, and its conduction-band bottom 0.20 eV above r²SCAN+rVV10's, whose gap is 3.15 eV with the supercell's settings. These values leave out spin–orbit coupling, which narrows the ground state's gap by 0.06 eV. Unless it is said below, a deep level stays put while those edges move, so its depth changes by that edge's shift.", "The level (+1/−1) takes more than one electron at once (negative U), and there the charge 0 lies 0.62 eV higher.", "At a charge of +1, it has 1 S at 1.35 Å. At a charge of −1, it has 2 Th at 2.22 to 2.25 Å, 2 S at 2.57 Å and 1 K at 2.71 Å.", "Much of the conduction-band bottom lies on Th, whose 5f levels r²SCAN+rVV10 misplaces, so the defect's levels are less sure than usual.", "H₂ is taken as no richer than at 1000 K and 1 bar, and all else is at 0 K. Steam and hydrogen's other gaseous compounds are counted only as solids at 0 K, so in a crystal that hydrogen reduces easily the true formation energy is higher. With the Fermi level less than 0.23 eV above the valence-band top its energy is below zero, so it would form until it had pushed the Fermi level back."]}, "run_times": {"this_property": ["Our DFT code, r²SCAN single point, 2 runs (12 atoms): 9 s (3×3×3 k-mesh) and 28 s (108 k-points) on 4 vCPUs (Intel Xeon).", "Our DFT code, r²SCAN single point with band energies (12 atoms, 3×3×3 k-mesh, bands at 69 k-points): 14 s on 16 vCPUs (Intel Xeon).", "Our DFT code, r²SCAN single point with band energies, 2 runs (12 atoms): 16 s (3×3×3 k-mesh, bands at 10 k-points) and 23 s (4×4×4 k-mesh, bands at 4 k-points) on 4 vCPUs (Intel Xeon).", "Our DFT code, HSE06 single point with band energies (12 atoms, 20 k-points, bands at 1 k-point): 59 s on 16 vCPUs (Intel Xeon).", "Our DFT code, r²SCAN DFPT Γ-point phonons, permittivity and Born charges with their ground state (12 atoms, 3×3×3 k-mesh, further k-points of its own for the field's response): 19 s on 16 vCPUs (AMD EPYC).", "pydefect, finite-size charge corrections, 11 runs: 2 to 3 s each on 4 vCPUs (AMD EPYC), summing to 29 s.", "Its runs, timed or not, include those on the perfect crystal, and any on an element, but not those behind its hull of competing phases."]}}